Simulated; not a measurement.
{"formula": "Ir2ZrIn", "space_group": "I4/mmm", "property": "electron–phonon coupling and superconductivity", "method": {"name": "Harmonic phonons and their coupling to the electrons by linear response in r²SCAN, without spin–orbit coupling, and then the isotropic Eliashberg equations, with an assumed μ* of 0.13, the conventional value (arXiv:cond-mat/9604124), which we take at the phonons' root mean square energy", "program": "dft", "known_error": "In our tests on 39 superconductors it gave 0.3 to 5.5 times the measured transition temperature, and typically 1.3 times, on 20 its λ was typically 1.5 times the value inferred from experiment, and a few metals that hardly superconduct, or don't, got transitions of up to 12 K."}, "notes": ["The mesh of phonons stands for a supercell 11 Å wide. The electrons' smearing of 0.4 eV, with which the phonons were calculated, can hide a weak charge-density wave. For the sums over the Fermi surface, the phonons and their coupling were interpolated onto a much denser mesh.", "Spin–orbit coupling is left out, which may matter with Ir.", "A transition temperature of zero means that none was found down to 0.1 K."], "values": {"electron_phonon_coupling_lambda": 0.19, "lambda_by_the_element_that_moves": {"Ir": 0.12, "Zr": 0.03, "In": 0.04}, "three_lowest_branches_share_of_lambda_percent": 48, "most_strongly_coupled_share_of_the_zone_that_gives_half_of_lambda_percent": 35, "superconducting_temperature_K": 0.0, "superconducting_temperature_at_other_mu_star_K": {"0.10": 0, "0.16": 0}, "superconducting_temperature_anisotropic_K": 0.0, "sommerfeld_coefficient_with_phonon_enhancement_mJ_per_K2_per_mol_of_formula_units": 2.6, "states_of_both_spins_at_fermi_level_per_eV_per_atom": 0.23, "plasma_energy_eV": 5.2, "root_mean_square_fermi_speed_1e6_m_per_s": 0.87, "coupling_weighted_logarithmic_mean_phonon_energy_meV": 13, "coupling_weighted_root_mean_square_phonon_energy_meV": 16, "lambda_times_mean_square_phonon_energy_meV2": 47, "phonon_energy_below_which_half_of_lambda_lies_meV": 13, "highest_phonon_energy_meV": 31}, "structure": {"cell": {"a": 4.329, "c": 7.295}, "sites": [["Ir", "4d", 0, 0.5, 0.25], ["Zr", "2a", 0, 0, 0], ["In", "2b", 0, 0, 0.5]], "relaxed_in": "r²SCAN", "starting_structure": "a calculated one from the Open Quantum Materials Database"}, "ground_state": {"method": "r²SCAN", "program": "dft", "energy_above_hull_meV_per_atom": 0, "magnetic_order": "none"}, "notes_on_the_results": {"notes": ["With an eighth of the points on the mesh for the Fermi surface, λ comes out within 1%. The full mesh's density of states is within 3% of the converged one. The phonons' own mesh wasn't refined. At q = (0.5, 0, 0.5) in the reciprocal axes of the cell that is given, where a distortion would double the primitive cell, the phonons are merely interpolated, so an instability there could be missed."]}, "run_times": {"this_property": ["r²SCAN single point (4 atoms, 128 k-points): 6 s on 4 vCPUs (Intel Xeon).", "r²SCAN relaxation (4 atoms, 600 k-points, 4 steps): 13 s on 4 vCPUs (Intel Xeon).", "r²SCAN relaxation (4 atoms, 15×15×15 k-mesh, 4 steps): 9 s on 16 vCPUs (Intel Xeon).", "r²SCAN DFPT electron–phonon coupling with its ground state, Boltzmann resistivity and Eliashberg equations (4 atoms, 432 k-points, 16-point q-mesh, 8,192-point fine k- and q-mesh): 2.0 h on 16 vCPUs (Intel Xeon).", "Together these used 32 vCPU-hours."]}}